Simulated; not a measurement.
{"formula": "KCoF3", "space_group": "Pm-3m", "property": "relaxed structure and ground state", "method": {"name": "r²SCAN0", "program": "dft", "in_general": "The crystal is relaxed with density functional theory in a plane-wave PAW code, using r²SCAN0, a hybrid of r²SCAN with a quarter of exact exchange, with spin. DFT starts from a learned potential's guess (PET-MAD or PET-OMat) where that lies near the starting structure, and from the starting structure too where the guess goes far. A few collinear magnetic orders are tried wherever a moment survives, and the relaxation keeps the starting symmetry unless such an order lowers it. All this is at 0 K, for perfectly ordered crystals, without zero-point energy, spin–orbit coupling, a Hubbard U or long-range dispersion forces. Here r²SCAN relaxes each crystal first and searches its magnetic orders. r²SCAN0 then relaxes it again on a coarser k-mesh, and its energy is corrected to the usual mesh by the change that r²SCAN shows between the two. In HSE06, where we tested it, that leaves an error of about 2 meV per atom in an insulator, and up to 20 in a metal. Where both functionals give a crystal no moments and a gap of over 0.15 eV, and r²SCAN shows that the coarser mesh displaces its structure, that is corrected in the same way.", "caveats": ["The hcp Co that was compared keeps the crystal's symmetry. In our tests in HSE06, a state of its d orbitals with lower symmetry lay up to 0.11 eV per atom below that, though still above fcc Co."]}, "notes": ["The hcp Co that was compared keeps the crystal's symmetry. In our tests in HSE06, a state of its d orbitals with lower symmetry lay up to 0.11 eV per atom below that, though still above fcc Co."], "caution": "Some of these results are doubtful; see the notes after them.", "structure": {"cell": {"a": 4.042}, "sites": [["K", "1a", 0, 0, 0], ["Co", "1b", 0.5, 0.5, 0.5], ["F", "3c", 0, 0.5, 0.5]], "relaxed_in": "r²SCAN0", "starting_structure": "a measured one from the Crystallography Open Database", "before_relaxation": {"space_group": "Pm-3m", "cell": {"a": 4.071}, "sites": [["K", "1a", 0, 0, 0], ["Co", "1b", 0.5, 0.5, 0.5], ["F", "3c", 0, 0.5, 0.5]]}}, "values": {"volume_Å3_per_atom": 13.2, "density_g_per_cm3": 3.9, "formation_energy_eV_per_atom": -3.012, "band_gap_eV": 6.7, "least_direct_gap_eV": 6.74, "magnetic_order": "antiferromagnetic", "net_spin_moment_μB_per_formula_unit": 0.0, "largest_atomic_spin_moment_μB": 2.66}, "measured": ["Measured at an unlisted temperature: a = 4.071 Å (Knox, Acta Crystallographica 14, 583, 1961; COD 2310428). The relaxed volume is 2.1% smaller."], "notes_on_the_results": {"notes": ["Relaxed KCoF₃: space group Pm-3m, 5 atoms in the primitive cell, 13.20 Å³ per atom, 3.90 g/cm³", "Neighbours: K has 12 F at 2.86 Å [KF₁₂ cuboctahedron]. Co has 6 F at 2.02 Å [CoF₆ octahedron]. F has 2 Co at 2.02 Å (180° apart) and 4 K at 2.86 Å. The shortest K–Co distance is 3.50 Å.", "Formation energy: −3.012 eV per atom, from bcc K (space group Im-3m), hcp Co (space group P6_3/mmc, antiferromagnetic in the lowest state that our search found in r²SCAN0, unlike the real metal) and F₂ molecules.", "Magnetism: antiferromagnetic, with no net moment. Spins are opposed in all of the Co–Co pairs at 4.04 Å and in none at 5.72 Å. The spins form alternating (111) layers, 2.3 Å apart. The pairs that F bridges at over 140° are Co–F–Co at 4.04 Å (180°), all opposed. The moments within atomic spheres, whose radii are about 0.4 of each atom's shortest bond and so grow with it, are Co ±2.66 μB. This order is the lowest that a search in r²SCAN found from 17 collinear starts. When r²SCAN's parallel spins are started again from other bonds or larger moments, they lead to a lower state than before, on which r²SCAN0 wasn't run. So a lower state may have been missed, and no energy between orders is given.", "r²SCAN0 began from r²SCAN's result, and ran on a coarser k-mesh. r²SCAN makes this crystal a metal, unlike r²SCAN0, so it can't correct the energy for that mesh, which may leave it off by a few meV per atom.", "r²SCAN had relaxed the crystal to 13.30 Å³ per atom.", "Band gap (r²SCAN0): 6.70 eV, indirect. The least direct gap is 6.74 eV. That is in the zone of the magnetic cell, which is twice as large as the crystal's primitive cell and folds its bands. That is from a start with the d or f orbitals filled another way, which ends 315 meV per atom below the usual start, with no atom moved. On this structure r²SCAN has no gap."], "on_the_method": {"caveats": ["This order is the lowest that a search in r²SCAN found from 17 collinear starts. When r²SCAN's parallel spins are started again from other bonds or larger moments, they lead to a lower state than before, on which r²SCAN0 wasn't run. So a lower state may have been missed, and no energy between orders is given."]}}, "run_times": {"this_calculation": ["r²SCAN single point, 33 runs: from 1 s (5 atoms, 7×7×7 k-mesh, light settings) to 68 s (10 atoms, 648 k-points, spin-polarised) on 4 vCPUs (AMD EPYC), summing to 5.9 min.", "r²SCAN single point, 2 runs (spin-polarised): 12 s (10 atoms, 9×9×9 k-mesh) and 17 s (5 atoms, 1,296 k-points) on 16 vCPUs (AMD EPYC).", "r²SCAN relaxation, 3 runs (spin-polarised): from 21 s (5 atoms, 9×9×9 k-mesh, 5 steps) to 34 s (10 atoms, 4×4×4 k-mesh, 7 steps) on 4 vCPUs (AMD EPYC), summing to 88 s.", "r²SCAN relaxation, 6 runs (spin-polarised): from 19 s (5 atoms, 1,296 k-points, 4 steps) to 89 s (10 atoms, 4×4×4 k-mesh, 11 steps) on 16 vCPUs, summing to 4.2 min.", "r²SCAN0 single point, 6 runs (spin-polarised): from 20 s (5 atoms, 128 k-points) to 1.7 min (10 atoms, 5×5×5 k-mesh) on 16 vCPUs, summing to 5.4 min.", "PBEsol+U single point, 12 runs (spin-polarised): from 2 s (10 atoms, 25 k-points) to 6 s (10 atoms, 3×3×3 k-mesh) on 4 vCPUs (AMD EPYC), summing to 36 s.", "PBEsol+U search for the lowest filling of the orbitals, 3 runs (spin-polarised, light settings): from 6 s (10 atoms, 25 k-points) to 37 s (10 atoms, 3×3×3 k-mesh) on 4 vCPUs (AMD EPYC), summing to 52 s.", "r²SCAN0 relaxation, 2 runs (spin-polarised): 83 s (10 atoms, 4×4×4 k-mesh, 4 steps) and 3.8 min (5 atoms, 128 k-points, 5 steps) on 16 vCPUs (AMD EPYC).", "r²SCAN single point with band energies (10 atoms, 9×9×9 k-mesh, bands at 189 k-points, spin-polarised): 16 s on 16 vCPUs (AMD EPYC).", "r²SCAN0 single point with band energies (10 atoms, 5×5×5 k-mesh, bands at 5 k-points, spin-polarised): 3.0 min on 16 vCPUs (AMD EPYC).", "Together these used 5.5 vCPU-hours."]}}